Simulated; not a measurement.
{"formula": "BiIrS2", "space_group": "P3m1", "property": "one free layer's structure and bands, and the energy to peel it off the crystal", "method": {"name": "r²SCAN+rVV10", "program": "dft", "known_error": "In our tests its exfoliation energies lay within the wide scatter of measurements for three crystals and 35% under the one measurement for a fourth, and of gapless layers only graphene has been compared, whose work function it put 0.3 eV too low."}, "notes": ["The layer is polar, so its work functions are for its lower face and then its upper one, by the heights in its structure.", "The layer's values leave out spin–orbit coupling.", "The layer was relaxed with about 14 Å of vacuum between its images, keeping its symmetry, and wasn't tested for distortions or unstable vibrations. Its cell is converged to about 0.3% by its stress, with any steps made between relaxations in fixed cells.", "The space group and the ground state are the bulk crystal's, as are the sizes of the errors in the later notes, though their warnings about the method hold for the layer too."], "caution": "Some of these results are doubtful; see the notes after them.", "structure": {"free_layer": {"layer_group_in_its_standard_setting": "p3m1", "cell": {"a": 3.54, "b": 3.54, "gamma": 120.0}, "columns": ["element", "x", "y", "height_Å"], "atoms": [["Bi", 0.0, 0.0, -2.493], ["Ir", 0.6667, 0.3333, 1.235], ["S", 0.0, 0.0, 0.126], ["S", 0.3333, 0.6667, 2.493]], "relaxed_in": "r²SCAN+rVV10"}, "bulk_crystal": {"cell": {"a": 3.54, "c": 7.868}, "sites": [["Bi", "1a", 0, 0, 0], ["Ir", "1b", "1/3", "2/3", 0.4848], ["S", "1a", 0, 0, 0.3396], ["S", "1c", "2/3", "1/3", 0.6419]], "relaxed_in": "r²SCAN+rVV10", "starting_structure": "a calculated one from the Alexandria database"}}, "values": {"exfoliation_energy_meV_per_Å2": 60.2, "exfoliation_energy_meV_per_atom": 163, "exfoliation_energy_from_a_better_stacking_meV_per_Å2": 65.5, "layer_band_gap_eV": 0.0, "layer_states_at_fermi_level_per_eV_per_atom": 0.18, "layer_work_function_eV": [3.45, 6.41], "layer_step_in_vacuum_level_eV": 2.97, "layer_magnetic_order": "none", "layer_thickness_between_outermost_nuclei_Å": 4.99, "layer_strain_when_freed_percent": 0.0, "layer_spacing_in_the_crystal_Å": 7.87, "shortest_contact_between_layers_Å": 3.48}, "ground_state": {"method": "r²SCAN+rVV10", "program": "dft", "energy_above_hull_meV_per_atom": 81, "magnetic_order": "none"}, "notes_on_the_results": {"notes": ["By an estimate from runs of rigid layers, the crystal would gain 5.3 meV/Å² by sliding its layers to another stacking.", "The shortest contact between the crystal's layers is Bi–S, which may be partly a chemical bond, unlike those in the van der Waals crystals of our tests."]}, "run_times": {"this_property": ["r²SCAN+rVV10 single point, 8 runs (4 atoms): from 10 s (256 k-points, cell with vacuum) to 66 s (2,304 k-points) on 4 vCPUs (Intel Xeon), summing to 3.7 min.", "r²SCAN+rVV10 single point, 8 runs (4 atoms, 2,304 k-points): 18 to 38 s each on 16 vCPUs, summing to 3.4 min.", "r²SCAN+rVV10 relaxation in a fixed cell, 2 runs (4 atoms, 256 k-points, cell with vacuum): 15 s (6 steps) and 15 s (5 steps) on 4 vCPUs (Intel Xeon).", "r²SCAN+rVV10 single point with band energies (4 atoms, 256 k-points, bands at 168 k-points, cell with vacuum): 8 s on 16 vCPUs (Intel Xeon).", "Together these used 73 vCPU-minutes."]}}